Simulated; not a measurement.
{"formula": "TaTe4", "space_group": "P4/mcc", "property": "phonon-limited electrical resistivity", "method": {"name": "An attempt at harmonic phonons and their coupling to the electrons by linear response in PBEsol, with spin–orbit coupling, and then at the Boltzmann equation, whose result our own script scales to the converged plasma energy", "program": "dft"}, "notes": ["The second relaxation and the linear response have no dispersion forces.", "The second relaxation has no spin–orbit coupling.", "It's in PBEsol since the DFT code's linear response in r²SCAN doesn't take spin–orbit coupling.", "The remaining notes are on the crystal's structure and ground state.", "A real form can lie above another if it is made at high pressure or temperature. DFT can also misrank two forms, as r²SCAN puts rutile above anatase, and hcp Co above bcc."], "caution": "Some of these results are doubtful; see the notes after them.", "values": {"resistivity_300K_microohm_cm": null}, "structure": {"cell": {"a": 6.551, "c": 6.859}, "sites": [["Ta", "2a", 0, 0, 0.25], ["Te", "8m", 0.1419, 0.3243, 0]], "relaxed_in": "r²SCAN+rVV10", "starting_structure": "a calculated one from the Materials Project"}, "ground_state": {"method": "r²SCAN+rVV10", "program": "dft", "energy_above_hull_meV_per_atom": 17, "magnetic_order": "none"}, "notes_on_the_results": {"notes": ["No value is given. Its phonons are real at the calculated wavevectors but come out imaginary between them, as they do in a crystal that is nearly unstable, or on a mesh that is too coarse. There were 2 runs, in which the phonons' mesh, the k-points and the Fermi surface's mesh stood for supercells of the following widths. At 11, 34 and 91 Å, some phonons came out imaginary between the calculated wavevectors, and λ was 1.90. At 14, 27 and 108 Å, some phonons came out imaginary between the calculated wavevectors, and λ was 1.27. No larger mesh was tried, by our limits on a calculation's memory and time.", "The run's numbers follow all the same. They may be far off.", "The DFT code relaxed the crystal again in PBEsol, where its volume is 2.7% smaller. Linear response gave its harmonic phonons and their coupling to the electrons, with spin–orbit coupling, on a mesh that stands for a supercell 14 Å wide. The electrons' smearing of 0.4 eV, with which the phonons were calculated, can hide a weak charge-density wave. For the sums over the Fermi surface, the phonons and their coupling were interpolated onto a much denser mesh.", "By the Boltzmann equation, phonons give a perfect crystal 238 μΩ cm at 300 K, as the inverse of its mean conductivity. It is 240 in the plane of a and b, and 233 along c.", "Carriers, in PBEsol: a plasma energy of 2.16 eV, 0.36 states per eV per atom at the Fermi level, and a root mean square speed of 0.38 × 10⁶ m/s. The plasma energy is a root mean square over directions. It is 1.78 in the plane of a and b, and 2.78 along c.", "Scattering: λ = 1.27, and λ_tr = 1.29 with each collision counted by how much it turns the current. Half of λ_tr comes from phonons under 3.7 meV. Phonons this soft may be real, or too soft. In our test, r²SCAN gave Cd such phonons, and two to three times its measured resistivity. The lifetime, by Drude's formula, is 4.39 fs.", "In μΩ cm, the resistivity is 1207 λ_tr over the square of the plasma energy in eV, times 0.99 for how fully 300 K excites the phonons, and times 0.72 for the rest: the current favours the states that scatter least, and the bands change within kT of the Fermi level. With only the temperature and the phonons' excitation changed, as in Ziman's formula, it rises by 0.338% per K at 300 K, and falls to 56 μΩ cm at 77 K, where that formula errs high. Half of the resistivity at 77 K comes from phonons under 3.6 meV.", "The mean free path, weighted by the current, is 3.48 nm. A square wire 8 nm wide along c, the best of three directions at right angles, would have 284 μΩ cm, if its walls scatter every electron diffusely. That isn't converged, so it isn't among the values.", "By Drude's formula, the resistivity is scaled from the plasma energy on the Fermi surface's mesh to the converged one. The mean free path isn't scaled, and its change with the mesh isn't given. With an eighth of the points on the mesh for the Fermi surface, the resistivity comes out 2% higher, and changes by up to 25% along single directions, and the wire's differs by 43%. That is usually mostly the coarser mesh's own error, and no error bar. The full mesh's density of states is within 3% of the converged one. These numbers are from the run at 14, 27 and 108 Å. At q = (0, 0, 0.5) and q = (0.5, 0.5, 0.5) in the reciprocal axes of the cell that is given, where a distortion would double the primitive cell, the phonons are merely interpolated, so an instability there could be missed. The usual correction of the interpolated phonons, from the Fermi surface's mesh, couldn't be had, so they are interpolated plainly, which can put λ a fifth or more off.", "The remaining notes are on the crystal's structure and ground state.", "The crystal lies 17 meV per atom above another structure of this formula, one from the Materials Project in space group P4/ncc."], "on_the_method": {"known_error": "In our tests on 16 heavy metals it gave 0.6 to 1.3 times the measured resistivities, and typically 0.85 times. Those runs had passed the checks that this one failed."}}, "run_times": {"this_property": ["PBEsol single point, 2 runs (10 atoms): 6 s (36 k-points) and 21 s (320 k-points) on 4 vCPUs (AMD EPYC).", "PBEsol relaxation (10 atoms, 128 k-points, 6 steps): 27 s on 4 vCPUs (AMD EPYC).", "PBEsol+SOC DFPT electron–phonon coupling with its ground state, Boltzmann resistivity and Eliashberg equations, 2 runs (10 atoms): 2.7 h (108 k-points, 4-point q-mesh, 2,048-point fine k- and q-mesh) and 7.0 h (64 k-points, 8-point q-mesh, 4,096-point fine k- and q-mesh) on 60 vCPUs (Intel Xeon).", "Together these used 586 vCPU-hours."]}}